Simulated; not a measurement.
{"formula": "Cu2ZnSiS4", "space_group": "Pmn2_1", "property": "relaxed structure and ground state", "method": {"name": "AM05", "program": "VASP 6.6.1", "in_general": "The crystal is relaxed with density functional theory in VASP, a plane-wave PAW code, using AM05, a GGA functional, with spin. DFT starts from a learned potential's guess (PET-MAD or PET-OMat) where that lies near the starting structure, and from the starting structure too where the guess goes far. A few collinear magnetic orders are tried wherever a moment survives, and the relaxation keeps the starting symmetry unless such an order lowers it. All this is at 0 K, for perfectly ordered crystals, without zero-point energy, spin–orbit coupling, a Hubbard U or long-range dispersion forces. VASP gives the energies, forces and stresses, and our own optimiser moves the atoms and the cell, with the stress corrected for the finite cutoff."}, "values": {"volume_Å3_per_atom": 17.65, "density_g_per_cm3": 4.1, "band_gap_eV": 1.42, "least_direct_gap_eV": 1.42, "magnetic_order": "none"}, "structure": {"cell": {"a": 7.296, "b": 6.366, "c": 6.08}, "sites": [["Cu", "4b", 0.2485, 0.1722, 0], ["Zn", "2a", 0, 0.3481, 0.492], ["Si", "2a", 0, 0.6701, 0.9904], ["S", "2a", 0, 0.3516, 0.8756], ["S", "2a", 0, 0.6819, 0.3443], ["S", "4b", 0.2382, 0.8353, 0.8708]], "relaxed_in": "AM05", "starting_structure": "a measured one from the Crystallography Open Database", "before_relaxation": {"space_group": "Pmn2_1", "cell": {"a": 7.437, "b": 6.4, "c": 6.139}, "sites": [["Cu", "4b", 0.2474, 0.1743, 0], ["Zn", "2a", 0, 0.3475, 0.496], ["Si", "2a", 0, 0.6743, 0.9921], ["S", "2a", 0, 0.3611, 0.874], ["S", "2a", 0, 0.6784, 0.3411], ["S", "4b", 0.2373, 0.8276, 0.8783]]}}, "measured": ["Measured at an unlisted temperature: a = 7.437 Å, b = 6.400 Å and c = 6.139 Å (Rosmus and Aitken, Acta Crystallographica E, 2011; COD 2229829). The relaxed volume is 3.4% smaller. In the measured cell, the relaxed fractional coordinates put every atom within 0.07 Å of its measured place."], "notes_on_the_results": {"notes": ["Relaxed Cu₂ZnSiS₄: space group Pmn2_1, 16 atoms in the primitive cell, 17.65 Å³ per atom, 4.10 g/cm³", "Neighbours: Cu has 4 S (2 at 2.26, 1 at 2.27 and 1 at 2.29 Å) [CuS₄ tetrahedron, angles 106 to 113°]. Zn has 4 S (1 at 2.31, 1 at 2.33 and 2 at 2.36 Å) [ZnS₄ tetrahedron]. Si has 4 S (1 at 2.14, 1 at 2.15 and 2 at 2.16 Å) [SiS₄ tetrahedron]. S1 has 1 Si at 2.14 Å, 2 Cu at 2.27 Å and 1 Zn at 2.33 Å. S2 has 1 Si at 2.15 Å, 2 Cu at 2.26 Å and 1 Zn at 2.31 Å. S3 has 1 Si at 2.16 Å, 2 Cu at 2.26 and 2.29 Å and 1 Zn at 2.36 Å. The shortest Cu–Zn distance is 3.56 Å, Cu–Cu 3.63 Å, Cu–Si 3.64 Å and Zn–Si 3.65 Å.", "Elemental S couldn't be calculated in AM05, so there is no formation energy.", "Magnetism: no moments survive from a start with parallel spins.", "Band gap (AM05): 1.42 eV, direct, at Γ."]}, "run_times": {"this_calculation": ["VASP, AM05 single point, 2 runs (16 atoms): 27 s (3×3×3 k-mesh, spin-polarised, light settings) and 40 s (72 k-points) on 32 vCPUs (AMD EPYC).", "The learned potential PET-OMat, finite-difference Hessian to precondition DFT's relaxation (16 atoms): 9 s on 4 vCPUs (Intel Xeon).", "VASP, AM05 relaxation (16 atoms, 3×3×3 k-mesh, 3 steps): 50 s on 32 vCPUs (AMD EPYC).", "VASP, AM05 single point with band energies (16 atoms, 36 k-points, bands at 76 k-points): 66 s on 32 vCPUs (AMD EPYC).", "Together these used 98 vCPU-minutes."]}}